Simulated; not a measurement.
{"formula": "Zr5AlSn2", "space_group": "I4/mcm", "property": "plasma frequency and Fermi velocity", "method": {"name": "r²SCAN", "program": "The DFT code and BoltzTraP2 26.3.1", "known_error": "In our tests on 28 metals, its plasma frequencies missed the measured ones by 13% in the median and were mostly too high, most of all in the magnets Fe and FeSn, at 1.7 and 2.6 times the measured."}, "notes": ["BoltzTraP2 interpolated the bands from 210 irreducible k-points. The sums over the Fermi surface are at 300 K, without spin–orbit coupling. The plasma frequency is Drude's, unscreened. All electrons are taken to have one mean free path λ, which isn't calculated. Correlations that make electrons heavier are left out.", "These are the figures of the magnetic order that is given, and can change much with that order."], "caution": "The crystal's structure or ground state is in some doubt; see the notes after the results.", "structure": {"cell": {"a": 11.233, "c": 5.537}, "sites": [["Zr", "4b", 0, 0.5, 0.25], ["Zr", "16k", 0.077, 0.2146, 0], ["Al", "4a", 0, 0, 0.25], ["Sn", "8h", 0.1637, 0.6637, 0]], "relaxed_in": "r²SCAN", "starting_structure": "a calculated one from the Materials Cloud three-dimensional crystals database, as copied in the data set Massive Atomic Diversity"}, "values": {"plasma_frequency_eV": 2.32, "rms_fermi_velocity_1e5_m_per_s": 2.36, "resistivity_times_mean_free_path_1e-16_ohm_m2": 24.1, "lowest_plasma_frequency_eV": 1.87, "highest_plasma_frequency_eV": 3.02, "resistivity_times_mean_free_path_along_best_axis_1e-16_ohm_m2": 15.4, "resistivity_times_mean_free_path_along_worst_axis_1e-16_ohm_m2": 33.7, "spin_polarisation_of_current_percent": 10}, "ground_state": {"method": "r²SCAN", "program": "dft", "energy_above_hull_meV_per_atom": 0, "magnetic_order": "ferromagnetic", "kind_of_order_is_decided_in_this_method": false}, "notes_on_the_results": {"notes": ["The plasma frequency is 1.87 eV in the ab plane and 3.02 along c, with a root mean square of 2.32.", "The resistivity times λ is 33.7 × 10⁻¹⁶ Ω m² in the ab plane and 15.4 along c, with a harmonic mean of 24.1.", "The mean plasma frequency is 1.72 eV for the majority spin and 1.55 eV for the minority spin, which add in squares. In these sums the two spins have 0.29 and 0.52 states per eV and atom, with root-mean-square velocities of 2.94 and 1.97 × 10⁵ m/s. With one relaxation time, the current's spin polarisation is 10%, in favour of the majority spin.", "The remaining notes are on the crystal's structure and ground state.", "The magnetic order is undecided, since the lowest states are too close to rank with confidence. DFT often gives a metal weak moments that the real one lacks, so this one's may not be real."]}, "run_times": {"this_property": ["r²SCAN single point with band energies, 5 runs (16 atoms, 320 k-points, spin-polarised): from 55 s (bands at 42 k-points) to 2.0 min (bands at 320 k-points) on 16 vCPUs (AMD EPYC), summing to 6.9 min.", "BoltzTraP2, band interpolation and Boltzmann transport, 3 runs (16 atoms, 20 bands): from 4 s (210 irreducible k-points) to 7 s (42 irreducible k-points) on 4 vCPUs (AMD EPYC), summing to 17 s.", "Together these used 1.9 vCPU-hours."]}}